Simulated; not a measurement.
{"material": "amorphous Nb₀.₅Ti₀.₅O₁.₃₇N₀.₅₉ on GaN", "family": "amorphous insulators on GaN and silicon carbide", "design": {"channel": "GaN", "host": "Ti", "guest": "Nb", "share": 0.5, "nitrogen": 0.3}, "what": "one periodic stack of amorphous Nb₀.₅Ti₀.₅O₁.₃₇N₀.₅₉ and GaN(0001), with two interfaces", "formula": "Ga120Nb19Ti19H18N145O57", "method": "Quenched from the melt with the learned potential PET-MAD, and partly relaxed in r²SCAN with the channel's inner planes held. The barriers use this stack's line-up, HSE06 edges for the channel, and dielectric-dependent PBE0 edges for the vibrating glass. The channel is two mirrored halves, whose backs are capped with hydrogen and face each other across a gap.", "check_against_measurements": {"summary": "Barriers for holes were compared with 18 photoemission values from three groups, mostly of simple oxides on GaN. A change of insulator within one group's values was 0.63 eV off, against 1.03 eV for predicting no change, but among the metal oxides alone it was hardly better than predicting no change. Barriers for electrons failed the same check (1.6 eV off, no better than no change), and oxynitrides, the interface's own dipole and the other properties are unchecked.", "properties": {"barrier for holes": {"bar": "missed, with an error in a change of 0.63 eV, where 0.5 was allowed and predicting no change gives 1.03", "least_change_taken_as_resolved": "0.65 eV"}}, "failed": {"barrier for electrons": "an error in a change of 1.63 eV, against a bar of 0.50 and 1.60 for predicting no change"}}, "known_limit": "Against 12 measured cases on GaN and SiC, ten of this method's conduction edges were within about 0.8 eV, as often high as low. MgO's was about 3 eV too low, and that of an oxide of Al and Ti 1.5 eV too high. So a change in the barrier for electrons between insulators was no better than predicting none.", "caveats": ["By our own rule, a cell is partly crystallised if its cations' strongest Bragg peak is over half a perfect crystal's. Glassy ones have 0.15 to 0.4 of it, and some lie between.", "The hybrid's gaps of these glasses can miss those of real films by about 2 eV either way. Silica's is 9.9 eV against a measured 8.9 (Afanas'ev and Stesmans, 2000), and MgO's barriers on GaN are 2.3 eV for holes and 0.1 for electrons, against a measured 1.2 and 2.8 (Supardan and colleagues, 2019)."], "against_photoemission": "This very pair wasn't compared. In the check's TiO₂ on GaN, the insulator's conduction edge over the channel's valence edge is 0.53 eV above one group's measured value, and the barrier for holes is 0.34 eV above one group's measured value. Nitrogen moves the valence edge, and this design may miss by another amount.", "quench_ps": 14.1, "partly_crystallised": false, "strongest_bragg_peak_of_the_cations": 0.304, "barriers_ev": {"electrons": 0.237, "holes": -0.335}, "r2scan_gap_at_one_k_point_ev": 1.472, "largest_force_left_ev_angstrom": 0.665, "structure_from_learned_potential": {"lattice_angstrom": [[9.567, 5.524, 0.0], [-9.567, 5.524, 0.0], [0.0, 0.0, 46.815]], "sites_fractional": [["Ga", 0.995, 0.4983, 0.5988], ["Ga", 0.159, 0.8335, 0.5997], ["Ga", 0.9888, 0.9956, 0.6008], ["Ga", 0.1602, 0.333, 0.5999], ["Ga", 0.3265, 0.6658, 0.6], ["Ga", 0.3269, 0.1659, 0.5962], ["Ga", 0.494, 0.4986, 0.597], ["Ga", 0.658, 0.829, 0.5986], ["Ga", 0.4925, 0.9965, 0.5989], ["Ga", 0.6597, 0.3314, 0.5982], ["Ga", 0.8257, 0.666, 0.6004], ["Ga", 0.8255, 0.1631, 0.5999], ["N", 0.1607, 0.6667, 0.5862], ["N", 0.3267, 0.9968, 0.5849], ["N", 0.1566, 0.164, 0.5864], ["N", 0.3247, 0.4988, 0.5853], ["N", 0.4931, 0.8319, 0.5854], ["N", 0.4951, 0.3329, 0.5842], ["N", 0.663, 0.6648, 0.5848], ["N", 0.8258, 0.9974, 0.5857], ["N", 0.6593, 0.1635, 0.5858], ["N", 0.8278, 0.5, 0.5859], ["N", 0.9926, 0.8307, 0.5862], ["N", 0.9926, 0.3304, 0.5861], ["Ga", 0.1662, 0.6669, 0.5442], ["Ga", 0.3324, 0.9989, 0.5434], ["Ga", 0.1645, 0.1664, 0.5441], ["Ga", 0.3318, 0.5001, 0.5438], ["Ga", 0.4993, 0.8331, 0.5438], ["Ga", 0.5, 0.3337, 0.543], ["Ga", 0.6672, 0.6667, 0.5435], ["Ga", 0.8327, 0.9998, 0.5441], ["Ga", 0.6659, 0.166, 0.5439], ["Ga", 0.8328, 0.5006, 0.544], ["Ga", 0.999, 0.8329, 0.5443], ["Ga", 0.999, 0.3327, 0.5441], ["N", 0.0, 0.5, 0.5302], ["N", 0.1667, 0.8333, 0.5302], ["N", 0.0, 0.0, 0.5302], ["N", 0.1667, 0.3333, 0.5302], ["N", 0.3333, 0.6667, 0.5302], ["N", 0.3333, 0.1667, 0.5302], ["N", 0.5, 0.5, 0.5302], ["N", 0.6667, 0.8333, 0.5302], ["N", 0.5, 0.0, 0.5302], ["N", 0.6667, 0.3333, 0.5302], ["N", 0.8333, 0.6667, 0.5302], ["N", 0.8333, 0.1667, 0.5302], ["Ga", 0.0, 0.5, 0.4884], ["Ga", 0.1667, 0.8333, 0.4884], ["Ga", 0.0, 0.0, 0.4884], ["Ga", 0.1667, 0.3333, 0.4884], ["Ga", 0.3333, 0.6667, 0.4884], ["Ga", 0.3333, 0.1667, 0.4884], ["Ga", 0.5, 0.5, 0.4884], ["Ga", 0.6667, 0.8333, 0.4884], ["Ga", 0.5, 0.0, 0.4884], ["Ga", 0.6667, 0.3333, 0.4884], ["Ga", 0.8333, 0.6667, 0.4884], ["Ga", 0.8333, 0.1667, 0.4884], ["N", 0.1667, 0.6667, 0.4747], ["N", 0.3333, 1.0, 0.4747], ["N", 0.1667, 0.1667, 0.4747], ["N", 0.3333, 0.5, 0.4747], ["N", 0.5, 0.8333, 0.4747], ["N", 0.5, 0.3333, 0.4747], ["N", 0.6667, 0.6667, 0.4747], ["N", 0.8333, 1.0, 0.4747], ["N", 0.6667, 0.1667, 0.4747], ["N", 0.8333, 0.5, 0.4747], ["N", 0.0, 0.8333, 0.4747], ["N", 1.0, 0.3333, 0.4747], ["Ga", 0.1667, 0.6667, 0.4329], ["Ga", 0.3333, 1.0, 0.4329], ["Ga", 0.1667, 0.1667, 0.4329], ["Ga", 0.3333, 0.5, 0.4329], ["Ga", 0.5, 0.8333, 0.4329], ["Ga", 0.5, 0.3333, 0.4329], ["Ga", 0.6667, 0.6667, 0.4329], ["Ga", 0.8333, 1.0, 0.4329], ["Ga", 0.6667, 0.1667, 0.4329], ["Ga", 0.8333, 0.5, 0.4329], ["Ga", 0.0, 0.8333, 0.4329], ["Ga", 1.0, 0.3333, 0.4329], ["N", 0.0, 0.5, 0.4192], ["N", 0.1667, 0.8333, 0.4192], ["N", 0.0, 0.0, 0.4192], ["N", 0.1667, 0.3333, 0.4192], ["N", 0.3333, 0.6667, 0.4192], ["N", 0.3333, 0.1667, 0.4192], ["N", 0.5, 0.5, 0.4192], ["N", 0.6667, 0.8333, 0.4192], ["N", 0.5, 0.0, 0.4192], ["N", 0.6667, 0.3333, 0.4192], ["N", 0.8333, 0.6667, 0.4192], ["N", 0.8333, 0.1667, 0.4192], ["Ga", 0.0, 0.5, 0.3774], ["Ga", 0.1667, 0.8333, 0.3774], ["Ga", 0.0, 0.0, 0.3774], ["Ga", 0.1667, 0.3333, 0.3774], ["Ga", 0.3333, 0.6667, 0.3774], ["Ga", 0.3333, 0.1667, 0.3774], ["Ga", 0.5, 0.5, 0.3774], ["Ga", 0.6667, 0.8333, 0.3774], ["Ga", 0.5, 0.0, 0.3774], ["Ga", 0.6667, 0.3333, 0.3774], ["Ga", 0.8333, 0.6667, 0.3774], ["Ga", 0.8333, 0.1667, 0.3774], ["N", 0.1667, 0.6667, 0.3637], ["N", 0.3333, 1.0, 0.3637], ["N", 0.1667, 0.1667, 0.3637], ["N", 0.3333, 0.5, 0.3637], ["N", 0.5, 0.8333, 0.3637], ["N", 0.5, 0.3333, 0.3637], ["N", 0.6667, 0.6667, 0.3637], ["N", 0.8333, 1.0, 0.3637], ["N", 0.6667, 0.1667, 0.3637], ["N", 0.8333, 0.5, 0.3637], ["N", 0.0, 0.8333, 0.3637], ["N", 1.0, 0.3333, 0.3637], ["H", 0.3333, 1.0, 0.342], ["H", 0.1667, 0.1667, 0.342], ["H", 0.3333, 0.5, 0.342], ["H", 0.5, 0.8333, 0.342], ["H", 0.6667, 0.6667, 0.342], ["H", 0.6667, 0.1667, 0.342], ["H", 0.8333, 0.5, 0.342], ["H", 0.0, 0.8333, 0.342], ["H", 1.0, 0.3333, 0.342], ["Ga", 0.0024, 0.4985, 0.9986], ["Ga", 0.1702, 0.8358, 0.0024], ["Ga", 0.0054, 0.0043, 0.0001], ["Ga", 0.1709, 0.3357, 0.0005], ["Ga", 0.3351, 0.6691, 0.0009], ["Ga", 0.3417, 0.1683, 0.0003], ["Ga", 0.5002, 0.5009, 0.9995], ["Ga", 0.6665, 0.8316, 0.0023], ["Ga", 0.5034, 0.9999, 0.0006], ["Ga", 0.6719, 0.342, 0.999], ["Ga", 0.8426, 0.6722, 0.001], ["Ga", 0.8344, 0.1634, 0.0015], ["N", 0.1656, 0.6646, 0.0136], ["N", 0.3395, 0.003, 0.015], ["N", 0.1738, 0.1709, 0.0136], ["N", 0.3354, 0.5023, 0.0137], ["N", 0.5008, 0.8347, 0.0152], ["N", 0.505, 0.3367, 0.0136], ["N", 0.6704, 0.6641, 0.0132], ["N", 0.8359, 0.997, 0.0147], ["N", 0.6692, 0.1721, 0.0123], ["N", 0.8393, 0.5024, 0.0135], ["N", 0.0039, 0.8389, 0.015], ["N", 0.0027, 0.333, 0.0133], ["Ga", 0.1662, 0.6659, 0.0554], ["Ga", 0.3346, 0.001, 0.056], ["Ga", 0.1677, 0.167, 0.0555], ["Ga", 0.3338, 0.5002, 0.0555], ["Ga", 0.4998, 0.8338, 0.0562], ["Ga", 0.5008, 0.3337, 0.0553], ["Ga", 0.6671, 0.6656, 0.0554], ["Ga", 0.834, 0.9993, 0.056], ["Ga", 0.6667, 0.1677, 0.0551], ["Ga", 0.8343, 0.5002, 0.0553], ["Ga", 0.0003, 0.8343, 0.0561], ["Ga", 0.0006, 0.3338, 0.0554], ["N", 0.0, 0.5, 0.0691], ["N", 0.1667, 0.8333, 0.0691], ["N", 0.0, 0.0, 0.0691], ["N", 0.1667, 0.3333, 0.0691], ["N", 0.3333, 0.6667, 0.0691], ["N", 0.3333, 0.1667, 0.0691], ["N", 0.5, 0.5, 0.0691], ["N", 0.6667, 0.8333, 0.0691], ["N", 0.5, 0.0, 0.0691], ["N", 0.6667, 0.3333, 0.0691], ["N", 0.8333, 0.6667, 0.0691], ["N", 0.8333, 0.1667, 0.0691], ["Ga", 0.0, 0.5, 0.111], ["Ga", 0.1667, 0.8333, 0.111], ["Ga", 0.0, 0.0, 0.111], ["Ga", 0.1667, 0.3333, 0.111], ["Ga", 0.3333, 0.6667, 0.111], ["Ga", 0.3333, 0.1667, 0.111], ["Ga", 0.5, 0.5, 0.111], ["Ga", 0.6667, 0.8333, 0.111], ["Ga", 0.5, 0.0, 0.111], ["Ga", 0.6667, 0.3333, 0.111], ["Ga", 0.8333, 0.6667, 0.111], ["Ga", 0.8333, 0.1667, 0.111], ["N", 0.1667, 0.6667, 0.1246], ["N", 0.3333, 1.0, 0.1246], ["N", 0.1667, 0.1667, 0.1246], ["N", 0.3333, 0.5, 0.1246], ["N", 0.5, 0.8333, 0.1246], ["N", 0.5, 0.3333, 0.1246], ["N", 0.6667, 0.6667, 0.1246], ["N", 0.8333, 1.0, 0.1246], ["N", 0.6667, 0.1667, 0.1246], ["N", 0.8333, 0.5, 0.1246], ["N", 0.0, 0.8333, 0.1246], ["N", 1.0, 0.3333, 0.1246], ["Ga", 0.1667, 0.6667, 0.1664], ["Ga", 0.3333, 1.0, 0.1664], ["Ga", 0.1667, 0.1667, 0.1664], ["Ga", 0.3333, 0.5, 0.1664], ["Ga", 0.5, 0.8333, 0.1664], ["Ga", 0.5, 0.3333, 0.1664], ["Ga", 0.6667, 0.6667, 0.1664], ["Ga", 0.8333, 1.0, 0.1664], ["Ga", 0.6667, 0.1667, 0.1664], ["Ga", 0.8333, 0.5, 0.1664], ["Ga", 0.0, 0.8333, 0.1664], ["Ga", 1.0, 0.3333, 0.1664], ["N", 0.0, 0.5, 0.1801], ["N", 0.1667, 0.8333, 0.1801], ["N", 0.0, 0.0, 0.1801], ["N", 0.1667, 0.3333, 0.1801], ["N", 0.3333, 0.6667, 0.1801], ["N", 0.3333, 0.1667, 0.1801], ["N", 0.5, 0.5, 0.1801], ["N", 0.6667, 0.8333, 0.1801], ["N", 0.5, 0.0, 0.1801], ["N", 0.6667, 0.3333, 0.1801], ["N", 0.8333, 0.6667, 0.1801], ["N", 0.8333, 0.1667, 0.1801], ["Ga", 0.0, 0.5, 0.2219], ["Ga", 0.1667, 0.8333, 0.2219], ["Ga", 0.0, 0.0, 0.2219], ["Ga", 0.1667, 0.3333, 0.2219], ["Ga", 0.3333, 0.6667, 0.2219], ["Ga", 0.3333, 0.1667, 0.2219], ["Ga", 0.5, 0.5, 0.2219], ["Ga", 0.6667, 0.8333, 0.2219], ["Ga", 0.5, 0.0, 0.2219], ["Ga", 0.6667, 0.3333, 0.2219], ["Ga", 0.8333, 0.6667, 0.2219], ["Ga", 0.8333, 0.1667, 0.2219], ["N", 0.1667, 0.6667, 0.2356], ["N", 0.3333, 1.0, 0.2356], ["N", 0.1667, 0.1667, 0.2356], ["N", 0.3333, 0.5, 0.2356], ["N", 0.5, 0.8333, 0.2356], ["N", 0.5, 0.3333, 0.2356], ["N", 0.6667, 0.6667, 0.2356], ["N", 0.8333, 1.0, 0.2356], ["N", 0.6667, 0.1667, 0.2356], ["N", 0.8333, 0.5, 0.2356], ["N", 0.0, 0.8333, 0.2356], ["N", 1.0, 0.3333, 0.2356], ["H", 0.3333, 1.0, 0.2574], ["H", 0.1667, 0.1667, 0.2574], ["H", 0.3333, 0.5, 0.2574], ["H", 0.5, 0.8333, 0.2574], ["H", 0.6667, 0.6667, 0.2574], ["H", 0.6667, 0.1667, 0.2574], ["H", 0.8333, 0.5, 0.2574], ["H", 0.0, 0.8333, 0.2574], ["H", 1.0, 0.3333, 0.2574], ["O", 0.8223, 0.1199, 0.9639], ["Nb", 0.488, 0.8052, 0.9389], ["O", 0.4155, 0.1301, 0.7351], ["N", 0.6197, 0.6786, 0.6913], ["N", 0.9677, 0.9591, 0.641], ["O", 0.8517, 0.8993, 0.7481], ["O", 0.6265, 0.1596, 0.6871], ["O", 0.6178, 0.7972, 0.9646], ["N", 0.6898, 0.9357, 0.9186], ["O", 0.1541, 0.5321, 0.9055], ["O", 0.3408, 0.1663, 0.6353], ["N", 0.3594, 0.172, 0.9588], ["Ti", 0.9266, 0.9726, 0.7848], ["Ti", 0.0391, 0.8598, 0.9386], ["Ti", 0.1961, 0.712, 0.8936], ["N", 0.7646, 0.295, 0.7434], ["O", 0.6275, 0.2566, 0.8487], ["O", 0.8097, 0.4298, 0.9031], ["Nb", 0.0099, 0.6683, 0.7761], ["Nb", 0.5813, 0.8394, 0.7163], ["O", 0.3964, 0.9741, 0.8339], ["Nb", 0.7784, 0.8332, 0.6649], ["N", 0.4127, 0.7995, 0.6958], ["Ti", 0.9562, 0.3856, 0.7232], ["O", 0.8958, 0.6919, 0.962], ["O", 0.4736, 0.4724, 0.9603], ["Nb", 0.7208, 0.1252, 0.7671], ["Ti", 0.6587, 0.3173, 0.7139], ["Nb", 0.8233, 0.4901, 0.6559], ["N", 0.9508, 0.2625, 0.6935], ["Ti", 0.9507, 0.8291, 0.7331], ["O", 0.1537, 0.493, 0.7077], ["Nb", 0.4707, 0.6416, 0.8625], ["O", 0.8314, 0.0681, 0.7882], ["O", 0.349, 0.8511, 0.9153], ["O", 0.1388, 0.7119, 0.805], ["O", 0.3096, 0.0216, 0.6808], ["O", 0.6793, 0.762, 0.8687], ["O", 0.7192, 0.5485, 0.8527], ["Ti", 0.2262, 0.6788, 0.7182], ["O", 0.9555, 0.8414, 0.6907], ["N", 0.6106, 0.9693, 0.7446], ["N", 0.5133, 0.3436, 0.8979], ["N", 0.8577, 0.8461, 0.8157], ["Nb", 0.3168, 0.8246, 0.6622], ["O", 0.1553, 0.753, 0.8611], ["N", 0.6556, 0.33, 0.6395], ["O", 0.2835, 0.8218, 0.7483], ["N", 0.159, 0.1581, 0.6823], ["O", 0.0151, 0.3032, 0.7525], ["Nb", 0.1056, 0.9696, 0.6667], ["Nb", 0.2705, 0.9785, 0.756], ["O", 0.4874, 0.9747, 0.9607], ["Nb", 0.712, 0.7802, 0.9072], ["O", 0.9768, 0.4984, 0.6386], ["N", 0.4687, 0.6566, 0.7413], ["Nb", 0.7245, 0.6635, 0.8187], ["Ti", 0.3537, 0.2925, 0.8762], ["O", 0.6069, 0.1224, 0.7957], ["O", 0.8144, 0.6513, 0.642], ["O", 0.3285, 0.0673, 0.7909], ["Ti", 0.4655, 0.6255, 0.6579], ["Ti", 0.8683, 0.0582, 0.9337], ["O", 0.5666, 0.3415, 0.7944], ["Nb", 0.4918, 0.5253, 0.7154], ["O", 0.0323, 0.7013, 0.916], ["Ti", 0.5672, 0.4302, 0.9357], ["N", 0.9845, 0.4695, 0.9568], ["Nb", 0.4861, 0.1818, 0.8169], ["Nb", 0.4858, 0.1763, 0.6575], ["O", 0.3663, 0.2155, 0.8432], ["Nb", 0.1502, 0.3307, 0.6784], ["Ti", 0.0816, 0.3993, 0.9326], ["O", 0.8567, 0.6468, 0.7444], ["O", 0.1733, 0.3309, 0.959], ["O", 0.8071, 0.1473, 0.6388], ["N", 0.8256, 0.4497, 0.6951], ["O", 0.2867, 0.4507, 0.7858], ["O", 0.477, 0.5048, 0.6356], ["O", 0.8372, 0.5755, 0.7976], ["N", 0.3343, 0.6886, 0.641], ["N", 0.746, 0.9573, 0.6898], ["N", 0.1826, 0.8679, 0.9632], ["Ti", 0.6813, 0.4935, 0.7672], ["O", 0.1023, 0.136, 0.7832], ["O", 0.4768, 0.2868, 0.6881], ["Ti", 0.306, 0.1745, 0.7099], ["O", 0.6924, 0.4024, 0.9591], ["O", 0.195, 0.9985, 0.9187], ["O", 0.3383, 0.6749, 0.9615], ["O", 0.165, 0.8521, 0.64], ["N", 0.0267, 0.0261, 0.9588], ["O", 0.1546, 0.0041, 0.7267], ["Ti", 0.3317, 0.9842, 0.9422], ["Ti", 0.1663, 0.2944, 0.7636], ["N", 0.6275, 0.6142, 0.7803], ["N", 0.5265, 0.6391, 0.8255], ["O", 0.7018, 0.6028, 0.9226], ["O", 0.4913, 0.6782, 0.9104], ["O", 0.2827, 0.3029, 0.7337], ["N", 0.5911, 0.4347, 0.7319], ["O", 0.9035, 0.8931, 0.9149], ["O", 0.3582, 0.7219, 0.8619], ["O", 0.2149, 0.2323, 0.9042], ["O", 0.1559, 0.7313, 0.6902], ["Nb", 0.8812, 0.5368, 0.9361], ["O", 0.9685, 0.2334, 0.9165], ["Ti", 0.6765, 0.396, 0.8732], ["Ti", 0.2962, 0.7975, 0.8299], ["Ti", 0.7793, 0.1356, 0.676], ["N", 0.352, 0.4723, 0.6859], ["O", 0.3946, 0.7497, 0.8002], ["O", 0.3519, 0.4523, 0.8684], ["O", 0.0567, 0.5768, 0.7461], ["Nb", 0.203, 0.1747, 0.9419], ["N", 0.6413, 0.7942, 0.6383], ["Nb", 0.4455, 0.6274, 0.7847], ["N", 0.0578, 0.8579, 0.7688], ["O", 0.1445, 0.3433, 0.6396], ["O", 0.4671, 0.9947, 0.64]]}, "structure_after_r2scan": {"lattice_angstrom": [[9.567, 5.524, 0.0], [-9.567, 5.524, 0.0], [0.0, 0.0, 46.815]], "sites_fractional": [["Ga", 0.9977, 0.4988, 0.5987], ["Ga", 0.1623, 0.8325, 0.6002], ["Ga", 0.9935, 0.9949, 0.6015], ["Ga", 0.1636, 0.3334, 0.6009], ["Ga", 0.3307, 0.6665, 0.5999], ["Ga", 0.3312, 0.1663, 0.5964], ["Ga", 0.4959, 0.4995, 0.5979], ["Ga", 0.6615, 0.8296, 0.599], ["Ga", 0.4956, 0.997, 0.5991], ["Ga", 0.6629, 0.3325, 0.5988], ["Ga", 0.8283, 0.6652, 0.6001], ["Ga", 0.8293, 0.1644, 0.6006], ["N", 0.1638, 0.6667, 0.5862], ["N", 0.3291, 0.9965, 0.585], ["N", 0.1604, 0.1645, 0.5869], ["N", 0.3269, 0.4985, 0.5855], ["N", 0.4973, 0.833, 0.5853], ["N", 0.4985, 0.3348, 0.5845], ["N", 0.6649, 0.6648, 0.585], ["N", 0.8303, 0.9985, 0.5864], ["N", 0.6631, 0.1645, 0.586], ["N", 0.8306, 0.5, 0.5856], ["N", 0.9958, 0.8303, 0.5862], ["N", 0.9965, 0.3311, 0.5864], ["Ga", 0.1666, 0.6671, 0.5443], ["Ga", 0.3328, 0.9988, 0.5437], ["Ga", 0.1648, 0.1664, 0.5445], ["Ga", 0.3319, 0.4997, 0.544], ["Ga", 0.4998, 0.8334, 0.5439], ["Ga", 0.5006, 0.3342, 0.5433], ["Ga", 0.6671, 0.6666, 0.5437], ["Ga", 0.8332, 0.9999, 0.5446], ["Ga", 0.6664, 0.1662, 0.5442], ["Ga", 0.833, 0.5006, 0.544], ["Ga", 0.9995, 0.8329, 0.5444], ["Ga", 0.9996, 0.3328, 0.5444], ["N", 0.0, 0.5, 0.5302], ["N", 0.1667, 0.8333, 0.5302], ["N", 0.0, 0.0, 0.5302], ["N", 0.1667, 0.3333, 0.5302], ["N", 0.3333, 0.6667, 0.5302], ["N", 0.3333, 0.1667, 0.5302], ["N", 0.5, 0.5, 0.5302], ["N", 0.6667, 0.8333, 0.5302], ["N", 0.5, 0.0, 0.5302], ["N", 0.6667, 0.3333, 0.5302], ["N", 0.8333, 0.6667, 0.5302], ["N", 0.8333, 0.1667, 0.5302], ["Ga", 0.0, 0.5, 0.4884], ["Ga", 0.1667, 0.8333, 0.4884], ["Ga", 0.0, 0.0, 0.4884], ["Ga", 0.1667, 0.3333, 0.4884], ["Ga", 0.3333, 0.6667, 0.4884], ["Ga", 0.3333, 0.1667, 0.4884], ["Ga", 0.5, 0.5, 0.4884], ["Ga", 0.6667, 0.8333, 0.4884], ["Ga", 0.5, 0.0, 0.4884], ["Ga", 0.6667, 0.3333, 0.4884], ["Ga", 0.8333, 0.6667, 0.4884], ["Ga", 0.8333, 0.1667, 0.4884], ["N", 0.1667, 0.6667, 0.4747], ["N", 0.3333, 1.0, 0.4747], ["N", 0.1667, 0.1667, 0.4747], ["N", 0.3333, 0.5, 0.4747], ["N", 0.5, 0.8333, 0.4747], ["N", 0.5, 0.3333, 0.4747], ["N", 0.6667, 0.6667, 0.4747], ["N", 0.8333, 1.0, 0.4747], ["N", 0.6667, 0.1667, 0.4747], ["N", 0.8333, 0.5, 0.4747], ["N", 0.0, 0.8333, 0.4747], ["N", 1.0, 0.3333, 0.4747], ["Ga", 0.1667, 0.6667, 0.4329], ["Ga", 0.3333, 1.0, 0.4329], ["Ga", 0.1667, 0.1667, 0.4329], ["Ga", 0.3333, 0.5, 0.4329], ["Ga", 0.5, 0.8333, 0.4329], ["Ga", 0.5, 0.3333, 0.4329], ["Ga", 0.6667, 0.6667, 0.4329], ["Ga", 0.8333, 1.0, 0.4329], ["Ga", 0.6667, 0.1667, 0.4329], ["Ga", 0.8333, 0.5, 0.4329], ["Ga", 0.0, 0.8333, 0.4329], ["Ga", 1.0, 0.3333, 0.4329], ["N", 0.0, 0.5, 0.4192], ["N", 0.1667, 0.8333, 0.4192], ["N", 0.0, 0.0, 0.4192], ["N", 0.1667, 0.3333, 0.4192], ["N", 0.3333, 0.6667, 0.4192], ["N", 0.3333, 0.1667, 0.4192], ["N", 0.5, 0.5, 0.4192], ["N", 0.6667, 0.8333, 0.4192], ["N", 0.5, 0.0, 0.4192], ["N", 0.6667, 0.3333, 0.4192], ["N", 0.8333, 0.6667, 0.4192], ["N", 0.8333, 0.1667, 0.4192], ["Ga", 0.0, 0.5, 0.3774], ["Ga", 0.1667, 0.8333, 0.3774], ["Ga", 0.0, 0.0, 0.3774], ["Ga", 0.1667, 0.3333, 0.3774], ["Ga", 0.3333, 0.6667, 0.3774], ["Ga", 0.3333, 0.1667, 0.3774], ["Ga", 0.5, 0.5, 0.3774], ["Ga", 0.6667, 0.8333, 0.3774], ["Ga", 0.5, 0.0, 0.3774], ["Ga", 0.6667, 0.3333, 0.3774], ["Ga", 0.8333, 0.6667, 0.3774], ["Ga", 0.8333, 0.1667, 0.3774], ["N", 0.1667, 0.6667, 0.3637], ["N", 0.3333, 1.0, 0.3637], ["N", 0.1667, 0.1667, 0.3637], ["N", 0.3333, 0.5, 0.3637], ["N", 0.5, 0.8333, 0.3637], ["N", 0.5, 0.3333, 0.3637], ["N", 0.6667, 0.6667, 0.3637], ["N", 0.8333, 1.0, 0.3637], ["N", 0.6667, 0.1667, 0.3637], ["N", 0.8333, 0.5, 0.3637], ["N", 0.0, 0.8333, 0.3637], ["N", 1.0, 0.3333, 0.3637], ["H", 0.3333, 1.0, 0.342], ["H", 0.1667, 0.1667, 0.342], ["H", 0.3333, 0.5, 0.342], ["H", 0.5, 0.8333, 0.342], ["H", 0.6667, 0.6667, 0.342], ["H", 0.6667, 0.1667, 0.342], ["H", 0.8333, 0.5, 0.342], ["H", 0.0, 0.8333, 0.342], ["H", 1.0, 0.3333, 0.342], ["Ga", 0.0013, 0.4956, 0.9984], ["Ga", 0.17, 0.8345, 0.0018], ["Ga", 0.004, 0.0022, 0.9998], ["Ga", 0.1704, 0.3349, 0.0003], ["Ga", 0.3406, 0.6711, 0.0006], ["Ga", 0.3391, 0.1681, 0.9992], ["Ga", 0.4992, 0.4998, 0.9991], ["Ga", 0.6699, 0.8338, 1.0], ["Ga", 0.5038, 0.0011, 0.9995], ["Ga", 0.6705, 0.3405, 0.9992], ["Ga", 0.8408, 0.6699, 0.0004], ["Ga", 0.8333, 0.1647, 0.0016], ["N", 0.1683, 0.6636, 0.0129], ["N", 0.3394, 0.0031, 0.0142], ["N", 0.1724, 0.1696, 0.0134], ["N", 0.3351, 0.5017, 0.0136], ["N", 0.5058, 0.8378, 0.0143], ["N", 0.5033, 0.3354, 0.0134], ["N", 0.6695, 0.665, 0.0125], ["N", 0.8366, 0.9988, 0.0146], ["N", 0.6674, 0.1717, 0.0127], ["N", 0.8388, 0.5018, 0.0135], ["N", 0.0034, 0.8366, 0.0146], ["N", 0.0029, 0.332, 0.0135], ["Ga", 0.1665, 0.6657, 0.0551], ["Ga", 0.3347, 0.0011, 0.0555], ["Ga", 0.1675, 0.1669, 0.0552], ["Ga", 0.3336, 0.5001, 0.0554], ["Ga", 0.5009, 0.8344, 0.0556], ["Ga", 0.5004, 0.3335, 0.0551], ["Ga", 0.667, 0.6663, 0.0549], ["Ga", 0.8339, 0.9993, 0.0557], ["Ga", 0.666, 0.1673, 0.055], ["Ga", 0.8342, 0.5001, 0.0552], ["Ga", 0.0002, 0.8342, 0.0558], ["Ga", 0.0007, 0.3336, 0.0554], ["N", 0.0, 0.5, 0.0691], ["N", 0.1667, 0.8333, 0.0691], ["N", 0.0, 0.0, 0.0691], ["N", 0.1667, 0.3333, 0.0691], ["N", 0.3333, 0.6667, 0.0691], ["N", 0.3333, 0.1667, 0.0691], ["N", 0.5, 0.5, 0.0691], ["N", 0.6667, 0.8333, 0.0691], ["N", 0.5, 0.0, 0.0691], ["N", 0.6667, 0.3333, 0.0691], ["N", 0.8333, 0.6667, 0.0691], ["N", 0.8333, 0.1667, 0.0691], ["Ga", 0.0, 0.5, 0.111], ["Ga", 0.1667, 0.8333, 0.111], ["Ga", 0.0, 0.0, 0.111], ["Ga", 0.1667, 0.3333, 0.111], ["Ga", 0.3333, 0.6667, 0.111], ["Ga", 0.3333, 0.1667, 0.111], ["Ga", 0.5, 0.5, 0.111], ["Ga", 0.6667, 0.8333, 0.111], ["Ga", 0.5, 0.0, 0.111], ["Ga", 0.6667, 0.3333, 0.111], ["Ga", 0.8333, 0.6667, 0.111], ["Ga", 0.8333, 0.1667, 0.111], ["N", 0.1667, 0.6667, 0.1246], ["N", 0.3333, 1.0, 0.1246], ["N", 0.1667, 0.1667, 0.1246], ["N", 0.3333, 0.5, 0.1246], ["N", 0.5, 0.8333, 0.1246], ["N", 0.5, 0.3333, 0.1246], ["N", 0.6667, 0.6667, 0.1246], ["N", 0.8333, 1.0, 0.1246], ["N", 0.6667, 0.1667, 0.1246], ["N", 0.8333, 0.5, 0.1246], ["N", 0.0, 0.8333, 0.1246], ["N", 1.0, 0.3333, 0.1246], ["Ga", 0.1667, 0.6667, 0.1664], ["Ga", 0.3333, 1.0, 0.1664], ["Ga", 0.1667, 0.1667, 0.1664], ["Ga", 0.3333, 0.5, 0.1664], ["Ga", 0.5, 0.8333, 0.1664], ["Ga", 0.5, 0.3333, 0.1664], ["Ga", 0.6667, 0.6667, 0.1664], ["Ga", 0.8333, 1.0, 0.1664], ["Ga", 0.6667, 0.1667, 0.1664], ["Ga", 0.8333, 0.5, 0.1664], ["Ga", 0.0, 0.8333, 0.1664], ["Ga", 1.0, 0.3333, 0.1664], ["N", 0.0, 0.5, 0.1801], ["N", 0.1667, 0.8333, 0.1801], ["N", 0.0, 0.0, 0.1801], ["N", 0.1667, 0.3333, 0.1801], ["N", 0.3333, 0.6667, 0.1801], ["N", 0.3333, 0.1667, 0.1801], ["N", 0.5, 0.5, 0.1801], ["N", 0.6667, 0.8333, 0.1801], ["N", 0.5, 0.0, 0.1801], ["N", 0.6667, 0.3333, 0.1801], ["N", 0.8333, 0.6667, 0.1801], ["N", 0.8333, 0.1667, 0.1801], ["Ga", 0.0, 0.5, 0.2219], ["Ga", 0.1667, 0.8333, 0.2219], ["Ga", 0.0, 0.0, 0.2219], ["Ga", 0.1667, 0.3333, 0.2219], ["Ga", 0.3333, 0.6667, 0.2219], ["Ga", 0.3333, 0.1667, 0.2219], ["Ga", 0.5, 0.5, 0.2219], ["Ga", 0.6667, 0.8333, 0.2219], ["Ga", 0.5, 0.0, 0.2219], ["Ga", 0.6667, 0.3333, 0.2219], ["Ga", 0.8333, 0.6667, 0.2219], ["Ga", 0.8333, 0.1667, 0.2219], ["N", 0.1667, 0.6667, 0.2356], ["N", 0.3333, 1.0, 0.2356], ["N", 0.1667, 0.1667, 0.2356], ["N", 0.3333, 0.5, 0.2356], ["N", 0.5, 0.8333, 0.2356], ["N", 0.5, 0.3333, 0.2356], ["N", 0.6667, 0.6667, 0.2356], ["N", 0.8333, 1.0, 0.2356], ["N", 0.6667, 0.1667, 0.2356], ["N", 0.8333, 0.5, 0.2356], ["N", 0.0, 0.8333, 0.2356], ["N", 1.0, 0.3333, 0.2356], ["H", 0.3333, 1.0, 0.2574], ["H", 0.1667, 0.1667, 0.2574], ["H", 0.3333, 0.5, 0.2574], ["H", 0.5, 0.8333, 0.2574], ["H", 0.6667, 0.6667, 0.2574], ["H", 0.6667, 0.1667, 0.2574], ["H", 0.8333, 0.5, 0.2574], ["H", 0.0, 0.8333, 0.2574], ["H", 1.0, 0.3333, 0.2574], ["O", 0.8083, 0.1299, 0.9637], ["Nb", 0.4969, 0.8264, 0.9352], ["O", 0.4042, 0.1173, 0.7365], ["N", 0.6369, 0.6848, 0.6928], ["N", 0.9794, 0.953, 0.6415], ["O", 0.8414, 0.8948, 0.7463], ["O", 0.6449, 0.1673, 0.6873], ["O", 0.6743, 0.8431, 0.9607], ["N", 0.6839, 0.9286, 0.9142], ["O", 0.1364, 0.5062, 0.907], ["O", 0.364, 0.1743, 0.6347], ["N", 0.3439, 0.1708, 0.9574], ["Ti", 0.9256, 0.963, 0.7829], ["Ti", 0.029, 0.8402, 0.9372], ["Ti", 0.1945, 0.6921, 0.8936], ["N", 0.7558, 0.3015, 0.7447], ["O", 0.6227, 0.2417, 0.8493], ["O", 0.8069, 0.4149, 0.9031], ["Nb", 0.9709, 0.66, 0.7814], ["Nb", 0.6205, 0.8631, 0.7175], ["O", 0.3963, 0.9556, 0.836], ["Nb", 0.789, 0.832, 0.6653], ["N", 0.4591, 0.8203, 0.6935], ["Ti", 0.9527, 0.402, 0.7274], ["O", 0.8865, 0.6809, 0.9615], ["O", 0.4716, 0.4733, 0.9602], ["Nb", 0.7465, 0.1408, 0.7691], ["Ti", 0.6592, 0.3202, 0.7144], ["Nb", 0.8285, 0.4917, 0.6567], ["N", 0.9787, 0.2898, 0.6942], ["Ti", 0.9362, 0.8119, 0.7327], ["O", 0.1635, 0.4922, 0.7288], ["Nb", 0.4608, 0.6329, 0.8623], ["O", 0.8311, 0.0507, 0.7909], ["O", 0.3447, 0.8428, 0.915], ["O", 0.1106, 0.7172, 0.809], ["O", 0.3159, 0.0043, 0.6798], ["O", 0.6753, 0.7366, 0.8677], ["O", 0.6984, 0.5253, 0.8529], ["Ti", 0.286, 0.6749, 0.7206], ["O", 0.9546, 0.8194, 0.6904], ["N", 0.6379, 0.9959, 0.7439], ["N", 0.5034, 0.3209, 0.8981], ["N", 0.8585, 0.8172, 0.8113], ["Nb", 0.3316, 0.8235, 0.6649], ["O", 0.1408, 0.746, 0.8647], ["N", 0.6659, 0.3328, 0.6399], ["O", 0.285, 0.8028, 0.746], ["N", 0.1741, 0.1532, 0.6793], ["O", 0.9636, 0.271, 0.7555], ["Nb", 0.1121, 0.9539, 0.6678], ["Nb", 0.2622, 0.9555, 0.7552], ["O", 0.4871, 0.9838, 0.959], ["Nb", 0.7015, 0.761, 0.9067], ["O", 0.9787, 0.5004, 0.6382], ["N", 0.4681, 0.6738, 0.7416], ["Nb", 0.7066, 0.6506, 0.8209], ["Ti", 0.3481, 0.275, 0.8751], ["O", 0.6247, 0.128, 0.7975], ["O", 0.8154, 0.648, 0.6412], ["O", 0.3257, 0.0271, 0.7908], ["Ti", 0.4761, 0.6413, 0.6581], ["Ti", 0.8384, 0.0247, 0.9399], ["O", 0.5302, 0.3048, 0.7937], ["Nb", 0.4976, 0.5404, 0.7167], ["O", 0.0235, 0.6849, 0.9171], ["Ti", 0.5512, 0.4108, 0.9364], ["N", 0.9731, 0.4553, 0.9575], ["Nb", 0.4804, 0.1539, 0.8181], ["Nb", 0.4967, 0.1719, 0.6582], ["O", 0.3554, 0.1869, 0.8438], ["Nb", 0.1629, 0.3225, 0.6795], ["Ti", 0.0581, 0.3708, 0.9333], ["O", 0.8265, 0.641, 0.7478], ["O", 0.1678, 0.3263, 0.9591], ["O", 0.8237, 0.1579, 0.6399], ["N", 0.8319, 0.4532, 0.6968], ["O", 0.2736, 0.4403, 0.7826], ["O", 0.4792, 0.5137, 0.6364], ["O", 0.7939, 0.5392, 0.8002], ["N", 0.3463, 0.6936, 0.64], ["N", 0.7735, 0.971, 0.6892], ["N", 0.1809, 0.8594, 0.9624], ["Ti", 0.6451, 0.4623, 0.7699], ["O", 0.0986, 0.1364, 0.7767], ["O", 0.4736, 0.2694, 0.6893], ["Ti", 0.2995, 0.1652, 0.7116], ["O", 0.6811, 0.3883, 0.9592], ["O", 0.1831, 0.9877, 0.9181], ["O", 0.3875, 0.6961, 0.9624], ["O", 0.1691, 0.8452, 0.6402], ["N", 0.0113, 0.0122, 0.9588], ["O", 0.152, 0.989, 0.7231], ["Ti", 0.3233, 0.9841, 0.9417], ["Ti", 0.1445, 0.2953, 0.7593], ["N", 0.589, 0.5809, 0.7837], ["N", 0.522, 0.6629, 0.825], ["O", 0.6864, 0.5796, 0.9212], ["O", 0.4838, 0.6773, 0.9084], ["O", 0.2534, 0.2932, 0.7285], ["N", 0.5746, 0.4263, 0.7319], ["O", 0.8902, 0.8623, 0.9149], ["O", 0.3245, 0.6889, 0.8628], ["O", 0.2076, 0.223, 0.9025], ["O", 0.1879, 0.6994, 0.6908], ["Nb", 0.8696, 0.5205, 0.9363], ["O", 0.9663, 0.195, 0.9198], ["Ti", 0.6682, 0.3784, 0.8741], ["Ti", 0.2718, 0.7816, 0.8314], ["Ti", 0.8038, 0.1524, 0.6773], ["N", 0.354, 0.498, 0.6886], ["O", 0.3497, 0.7192, 0.8017], ["O", 0.3626, 0.4408, 0.864], ["O", 0.0043, 0.5527, 0.7566], ["Nb", 0.1814, 0.163, 0.9402], ["N", 0.6541, 0.8017, 0.6388], ["Nb", 0.4266, 0.6194, 0.7846], ["N", 0.0522, 0.8543, 0.7658], ["O", 0.1549, 0.3405, 0.6407], ["O", 0.4792, 0.9977, 0.6395]]}, "definitions": "The barrier for holes is the channel's valence edge less the insulator's, and that for electrons is the insulator's conduction edge less the channel's. By our own rule, the glass's valence edge passes over one filled level for every 20 anions, which in oxides usually puts it 0.2 to 0.7 eV under the highest, and with nitrogen can put it further. Its conduction edge passes over up to as many empty levels that are spread over fewer than ten atoms.", "run_times": ["r²SCAN and HSE06 on the channel's crystal (4 atoms): 11 s on 16 vCPUs (Intel Xeon).", "melt, quench and vibrations of the glass with PET-MAD, 6 runs (106 atoms): 2,206 to 2,935 s each on 4 vCPUs (AMD EPYC).", "r²SCAN relaxation of the glass in the DFT code, with no result: 943 s on 16 vCPUs (Intel Xeon).", "r²SCAN relaxation of the glass in the DFT code, 5 runs (106 atoms): 494 to 1,170 s each on 16 vCPUs (Intel Xeon).", "levels of the glass in the DFT code, once with HSE06 and twice with dielectric-dependent PBE0, 5 runs (106 atoms): 465 to 590 s each on 16 vCPUs (Intel Xeon).", "melt and quench of the insulator on the channel with PET-MAD, 10 runs (288 atoms): 866 to 2,618 s each on 16 vCPUs (AMD EPYC, Intel Xeon).", "r²SCAN relaxation of the stack in the DFT code, 10 runs (378 atoms): 513 to 1,168 s each on 16 vCPUs (Intel Xeon)."]}